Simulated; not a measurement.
{"formula": "CoRh5Zn4", "space_group": "P4/mmm", "property": "magnetic ground state among collinear orders", "method": {"name": "r²SCAN", "program": "dft", "known_error": "On metals of V to Ni other than oxides and halides in our tests, it told rightly whether a magnet has a net moment or is an antiferromagnet in 82 of 96, made strong magnets' net moments 14% too large on average, and gave moments to 13 of 22 that have no magnetic order. Its competing phases and elements may have used any of our builds. Put on one zero, their energies agreed within 0.13 meV per atom in nine of ten, but about one magnetic run in fifty ended in another state."}, "notes": ["The moments are spins alone, and a site's is that within a sphere whose radius is about 0.4 of its atom's shortest bond.", "A label such as Rh2 counts that element's sites, in the structure's order.", "r²SCAN puts the magnetic metals Cr, Fe and Co too low in energy beside many of their compounds, so one that has been made can seem unstable, most of all where that element is among its competing phases.", "Plain r²SCAN's moments in the antiferromagnetic metals that we tested were about right where the measured ones are large, but 1 to 2 μB too high where those are about 2 μB or less. Plain r²SCAN also gives moments, small or large, to many metals that have no magnetic order."], "caution": "Some of these results are doubtful; see the notes after them.", "structure": {"cell": {"a": 2.985, "c": 14.882}, "sites": [["Co", "1a", 0, 0, 0], ["Rh", "1d", 0.5, 0.5, 0.5], ["Rh", "2h", 0.5, 0.5, 0.0967], ["Rh", "2h", 0.5, 0.5, 0.2993], ["Zn", "2g", 0, 0, 0.2006], ["Zn", "2g", 0, 0, 0.4001]], "relaxed_in": "r²SCAN", "starting_structure": "a calculated one from the Alexandria database"}, "values": {"magnetic_order": "antiferromagnetic", "kind_of_order_is_decided_in_this_method": true, "net_moment_μB_per_formula_unit": 0.0, "site_moments_μB": {"Co": [2.46, -2.46], "Rh2": [0.79, -0.79], "Rh3": [0.11, -0.11]}, "list_of_orders": [{"order": "spins opposed in none of the Co–Co pairs at 2.98 Å and half at 14.91 Å", "energy_meV_per_magnetic_atom": -8.6}, {"order": "the ground state's order (spins opposed in none of the Co–Co pairs at 2.98 Å and all at 14.91 Å)", "energy_meV_per_magnetic_atom": -0.6}, {"order": "parallel spins", "energy_meV_per_magnetic_atom": 0}, {"order": "spins opposed in 1/4 of the Co–Co pairs at 2.98 Å and none at 14.91 Å", "energy_meV_per_magnetic_atom": 155}, {"order": "spins opposed in all of the Co–Co pairs at 2.98 Å and all at 14.91 Å", "energy_meV_per_magnetic_atom": 191}]}, "ground_state": {"method": "r²SCAN", "program": "dft", "energy_above_hull_meV_per_atom": 4}, "notes_on_the_results": {"notes": ["By their coarse meshes of k-points, the list's energies can be several meV off.", "Spins are parallel out to 13.35 Å, and opposed in all of the Co–Co pairs at 14.88 Å and in none at 14.92 Å. The spins form alternating (001) layers, 14.9 Å apart.", "This is the lowest state found from 11 collinear starts. The list's distances and energies, per Co, are from rougher runs with fewer k-points, on the structure relaxed from parallel spins. With the two compared states relaxed and with the full k-points, this state lies 7.0 meV per Co below parallel spins. The order that is lowest in the list ends 3.7 meV per Co above this one. The list leaves out further states, from +192 up.", "The ground state leaves out spin–orbit coupling, which is strong on Rh, and can change or remove the moments, and with them the order and any gap."]}}